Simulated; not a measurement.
{"formula": "CaV2O6", "space_group": "C2/m", "property": "point defect", "of": {"defect": "Si on V's site"}, "method": {"name": "HSE06 supercell at one k-point, with the atoms held where r²SCAN left them after a search in PBEsol, and corrected for its size", "program": "VASP 6.6.1, with our DFT code for the band gap and the permittivities, and pydefect 0.10.1 for the correction"}, "notes": ["Charges from +1 to −1 were calculated, in a supercell of 54 atoms whose images lie 9.5 Å apart. There, at one mean-value k-point, away from Γ, VASP relaxed eleven defect structures with PBEsol, and then, with r²SCAN, the best at each charge that the defect held. A relaxation stops, often at its first step in the second functional, once it is predicted to gain under 4 meV more in the first or 8 meV in the second, and that gain is counted. One that runs out of steps may have up to 50 meV left. The size correction (after Kumagai and Oba) uses a static permittivity of 7.4 to 17.5 by axis.", "Each charge's spin was chosen at a k-point that splits degenerate levels, and in PBEsol unless another came close there, so a higher one may be the true one. Only the nearest neighbours are listed, so longer bonds may be left out.", "In such a compound of V, HSE06's gap may be too wide as well as too narrow, and the levels' depths err with it.", "The remaining notes are on the crystal's structure and ground state.", "A crystal with this formula and space group has been made, but this one began from another, predicted structure, and needn't have the same arrangement of atoms.", "In our tests on thirteen oxides of pentavalent V, the gap in r²SCAN was from 13% narrower than the measured one to 30% wider, and more often wider."], "caution": "Some of these results are doubtful; see the notes after them.", "structure": {"cell": {"a": 10.111, "b": 3.636, "c": 7.131, "beta": 103.51}, "sites": [["Ca", "2a", 0, 0, 0], ["V", "4i", 0.2362, 0, 0.6712], ["O", "4i", 0.0901, 0, 0.7282], ["O", "4i", 0.246, 0, 0.3964], ["O", "4i", 0.36, 0, 0.874]], "relaxed_in": "r²SCAN", "starting_structure": "a calculated one from the Alexandria database"}, "values": {"host_band_gap_eV": 4.51, "stable_charges": null, "transition_levels": [{"charges": "+1/0", "above_valence_band_eV": null, "below_conduction_band_eV": null}, {"charges": "0/-1", "above_valence_band_eV": 2.28, "below_conduction_band_eV": 2.23}]}, "ground_state": {"method": "r²SCAN", "program": "our DFT code", "energy_above_hull_meV_per_atom": 0, "magnetic_order": "none"}, "notes_on_the_results": {"notes": ["VASP then ran HSE06 on three of the defect's structures and on the perfect cell, with the atoms held. Those are the states that were stable in r²SCAN or might become so, and the hybrid hasn't tested any other charge. The valence-band top is the perfect cell's highest level, moved by r²SCAN's step from its k-point to the true top, and the gap of 4.5 eV is HSE06's by our DFT code.", "The study in r²SCAN has these doubts. At a charge of +1, but for the move of the valence-band top to HSE06's, holes are bound hardly more deeply than in the perfect crystal, if at all, and may lie on the host. So that charge isn't counted. Whether a charge more positive than 0 is stable isn't known, since that turns on an energy that this method can't give. The hybrid ran only on its structures, so a level beside a charge of +1 isn't settled here either.", "As the Fermi level rises through the gap, the defect's charge seems to go from +1 to 0, then −1. (+1/0) isn't settled, and came out 0.57 eV above the valence-band top and 3.94 eV below the conduction-band bottom. (0/−1) lies 2.28 eV above the valence-band top and 2.23 eV below the conduction-band bottom.", "Counting from the valence-band top, the study from r²SCAN's energies, in the same gap, has (+1/0) at 0.73 eV; (0/−1) at 2.19 eV. Not all of that study's levels are settled.", "At a charge of −1, it has 5 O at 1.59 to 1.92 Å, where V had 4 O at 1.62 to 1.90 Å. At a charge of 0, with one unpaired electron and 81% of the atoms' spin on one O, it has 5 O at 1.60 to 1.82 Å, where V had 4 O at 1.62 to 1.90 Å. At a charge of +1, with two unpaired electrons and 82% of the atoms' spin on two O, it has 5 O at 1.66 to 1.76 Å, where V had 4 O at 1.62 to 1.90 Å, and lies 0.3 Å off the site.", "At a charge of +1, HSE06 leaves a force of 1.6 eV/Å, net of any in the perfect cell, on an atom, so that state might gain up to some tenths of an eV by relaxing."], "on_the_method": {"known_error": "Only two deep acceptors' levels were checked, which were 0.06 and 0.13 eV deeper than measured."}}, "run_times": {"this_property": ["Our DFT code, r²SCAN single point (9 atoms, 100 k-points): 7 s on 4 vCPUs (AMD EPYC).", "Our DFT code, HSE06 single point with band energies (9 atoms, 50 k-points, bands at 4 k-points): 43 s on 16 vCPUs (AMD EPYC).", "Our DFT code, r²SCAN single point with band energies (9 atoms, 162 k-points, bands at 4 k-points): 7 s on 4 vCPUs (AMD EPYC).", "Our DFT code, r²SCAN DFPT Γ-point phonons, permittivity and Born charges with their ground state (9 atoms, 100 k-points, further k-points of its own for the field's response): 17 s on 16 vCPUs (AMD EPYC).", "pydefect, finite-size charge corrections, 12 runs: 2 to 3 s each on 4 vCPUs, summing to 28 s.", "Its runs, timed or not, include those on the perfect crystal, and the semilocal search for the defect's structures."]}}